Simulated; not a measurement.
{"formula": "Pd6PtAg2", "space_group": "C2/m", "property": "relaxed structure and formation energy", "method": {"name": "r²SCAN", "program": "dft", "known_error": "On alloys and other crystals with few anions or none in our tests, it missed measured formation enthalpies by 0.05 eV per atom and volumes by 1.5% on average. Its competing phases and elements may have used any of our builds. Put on one zero, their energies agreed within 0.13 meV per atom in nine of ten, but about one magnetic run in fifty ended in another state."}, "notes": ["A learned potential took the relaxation's first steps, and DFT finished it. No distortion of lower symmetry was looked for, except any that an order of spins or orbitals brings, so the crystal may be unstable against one.", "The values with spin–orbit coupling rest on a further run, with no atom moved and the spins started along c. All the others leave it out.", "The hull is built from a list of measured and predicted phases of these elements, in the same method. Most of those were relaxed by a learned potential and then loosely by DFT, which in a few left the potential's cell as it was.", "In our tests the cohesive energies of 22 transition metals missed by 0.4 eV per atom on average, and a compound carries its elements' errors in proportion.", "The states at the Fermi level are averaged over about 0.1 eV.", "A label such as Pd1 counts that element's sites, in the structure's order.", "The formation energy is relative to fcc Pd (ferromagnetic in r²SCAN, unlike the real metal; the moments lower that metal by about 10 meV per Pd atom), fcc Pt and fcc Ag.", "Our list of phases has no other structure of this formula, so none was compared.", "The magnetic orders were compared without spin–orbit coupling, which is strong on Pt, and can change which is lowest."], "caution": "Some of these results are doubtful; see the notes after them.", "values": {"formation_energy_eV_per_atom": -0.027, "energy_above_hull_meV_per_atom": 20, "cohesive_energy_eV_per_atom": 4.03, "band_gap_eV": 0.0, "states_at_fermi_level_per_eV_per_atom": 1.1, "unenhanced_sommerfeld_coefficient_mJ_per_K2_per_mol_of_atoms": 2.6, "density_g_per_cm3": 12.54, "volume_Å3_per_atom": 15.44, "magnetic_order": "ferromagnetic", "kind_of_order_is_decided_in_this_method": false, "net_moment_μB_per_formula_unit": 1.84, "formation_energy_with_spin_orbit_eV_per_atom": -0.031, "band_gap_with_spin_orbit_eV": 0.0, "states_at_fermi_level_with_spin_orbit_per_eV_per_atom": 1.23, "dimensions_of_bonding": 3, "is_polar": false, "nearest_neighbours_Å": {"Pd–Pd": 2.76, "Pd–Pt": 2.76, "Ag–Ag": 2.79}, "neighbours": {"Pd1": "1 Pt at 2.77 Å, 6 Pd at 2.78 to 2.87 Å and 5 Ag (2 at 2.79, 1 at 2.82 and 2 at 2.84 Å) [cuboctahedron]", "Pd2": "8 Pd (3 at 2.76, 1 at 2.77 and 4 at 2.79 Å), 3 Pt (1 at 2.76 and 2 at 2.80 Å) and 1 Ag at 2.81 Å [cuboctahedron]", "Pd3": "2 Pt at 2.76 Å, 7 Pd at 2.76 to 2.81 Å and 3 Ag at 2.84 Å [cuboctahedron]", "Pt": "12 Pd (6 at 2.76, 2 at 2.77 and 4 at 2.80 Å) [cuboctahedron]", "Ag": "3 Ag (2 at 2.79 and 1 at 2.80 Å) and 9 Pd at 2.79 to 2.84 Å [cuboctahedron]"}, "shortest_distances_of_other_pairs_Å": {"Pt–Pt": 3.95, "Pt–Ag": 3.97}, "lowest_mixture_of_other_formulas": [{"formula": "Pd6PtAg", "space_group": "Fm-3m", "share_of_atoms": 0.667, "formation_energy_eV_per_atom": -0.036, "structure_is_by_analogy": true}, {"formula": "PdAg", "space_group": "R-3m", "share_of_atoms": 0.222, "formation_energy_eV_per_atom": -0.076, "structure_is_from": "the Materials Project"}, {"formula": "Pd2PtAg", "space_group": "Cmmm", "share_of_atoms": 0.111, "formation_energy_eV_per_atom": -0.066, "structure_is_from": "OQMD"}], "energy_above_that_mixture_meV_per_atom": 20}, "structure": {"cell": {"a": 8.809, "b": 3.948, "c": 8.404, "beta": 108.03}, "sites": [["Pd", "4i", 0.0039, 0, 0.672], ["Pd", "4i", 0.3299, 0, 0.109], ["Pd", "4i", 0.3396, 0, 0.7838], ["Pt", "2a", 0, 0, 0], ["Ag", "4i", 0.3327, 0, 0.4437]], "relaxed_in": "r²SCAN", "before_relaxation": {"source": "a calculated one from the Alexandria database", "space_group": "C2/m", "cell": {"a": 8.892, "b": 3.978, "c": 8.483, "beta": 107.58}, "sites": [["Pd", "4i", 0.0033, 0, 0.6728], ["Pd", "4i", 0.3304, 0, 0.1089], ["Pd", "4i", 0.3386, 0, 0.7839], ["Pt", "2a", 0, 0, 0], ["Ag", "4i", 0.3329, 0, 0.4436]]}}, "notes_on_the_results": {"notes": ["The magnetic order is undecided, since the lowest states are too close to rank with confidence. DFT often gives a metal weak moments that the real one lacks, so this one's may not be real.", "Spin–orbit coupling takes its largest spin moment from 0.43 to 0.22 μB."]}, "run_times": {"relaxation_and_ground_state": ["The learned potential PET-MAD, first guess at the structure, which DFT may not use (9 atoms): 16 s on 4 vCPUs (AMD EPYC).", "r²SCAN single point, 2 runs (9 atoms): 12 s (240 k-points, light settings) and 15 s (72 k-points, spin-polarised) on 4 vCPUs (AMD EPYC).", "r²SCAN single point, 36 runs: from 8 s (9 atoms, 240 k-points, spin-polarised, light settings) to 43 s (18 atoms, 392 k-points, spin-polarised) on 16 vCPUs (AMD EPYC), summing to 9.5 min.", "r²SCAN relaxation, 5 runs: from 23 s (9 atoms, 288 k-points, spin-polarised, 5 steps) to 82 s (18 atoms, 392 k-points, spin-polarised, 5 steps) on 16 vCPUs, summing to 3.4 min.", "r²SCAN single point, 17 runs (18 atoms, spin-polarised, light settings): from 51 s to 3.0 min (both of those: 120 k-points) on 16 vCPUs, summing to 23 min.", "r²SCAN single point with band energies (9 atoms, 784 k-points, bands at 432 k-points, spin-polarised): 50 s on 16 vCPUs (AMD EPYC).", "r²SCAN single point with density of states (9 atoms, 144 k-points, 1,152-point k-mesh for the density of states, spin-polarised): 21 s on 16 vCPUs (AMD EPYC).", "r²SCAN+SOC single point with density of states (9 atoms, 144 k-points, 1,152-point k-mesh for the density of states): 68 s on 16 vCPUs (Intel Xeon).", "Together these used 10 vCPU-hours."]}}